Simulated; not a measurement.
{"material": "amorphous TbYO₃ on GaN", "family": "amorphous insulators on GaN and silicon carbide", "design": {"channel": "GaN", "host": "Tb", "guest": "Y", "share": 0.5, "nitrogen": 0}, "what": "band alignment of amorphous TbYO₃ on GaN(0001)", "method": "The line-up is the mean of 10 stacks in r²SCAN, and the insulator's edges are the median of 6 vibrating cells in dielectric-dependent PBE0. All were quenched with the learned potential PET-MAD. The channel's edges are HSE06's, with spin–orbit coupling. The code is our DFT code, but for the channel's lattice and spin–orbit shift and the permittivity, which are VASP's. The interfaces are abrupt, with no interlayer. A stack has a gap if r²SCAN gives it over 0.3 eV at its one k-point. The others are averaged in, and the barriers are unsound if they are the majority. The optical permittivity is from r²SCAN in VASP.", "check_against_measurements": {"summary": "Barriers for holes were compared with 18 photoemission values from three groups, mostly of simple oxides on GaN. A change of insulator within one group's values was 0.63 eV off, against 1.03 eV for predicting no change, but among the metal oxides alone it was hardly better than predicting no change. Barriers for electrons failed the same check (1.6 eV off, no better than no change), and oxynitrides, the interface's own dipole and the other properties are unchecked.", "properties": {"barrier for holes": {"bar": "missed, with an error in a change of 0.63 eV, where 0.5 was allowed and predicting no change gives 1.03", "least_change_taken_as_resolved": "0.65 eV"}}, "failed": {"barrier for electrons": "an error in a change of 1.63 eV, against a bar of 0.50 and 1.60 for predicting no change"}}, "known_limit": "Against 12 measured cases on GaN and SiC, ten of this method's conduction edges were within about 0.8 eV, as often high as low. MgO's was about 3 eV too low, and that of an oxide of Al and Ti 1.5 eV too high. So a change in the barrier for electrons between insulators was no better than predicting none. Where our DFT code holds a lanthanide's 4f shell in the core, it uses pslibrary's PAW files with an added f projector. That projector was set by agreement with VASP, so a repeat in VASP isn't wholly independent.", "caveats": ["The learned potential treated Tb as Y. DFT has Tb with its 4f shell in the core, so the edges leave out any 4f levels.", "By our own rule, a cell is partly crystallised if its cations' strongest Bragg peak is over half a perfect crystal's. Glassy ones have 0.15 to 0.4 of it, and some lie between.", "The hybrid's gaps of these glasses can miss those of real films by about 2 eV either way. Silica's is 9.9 eV against a measured 8.9 (Afanas'ev and Stesmans, 2000), and MgO's barriers on GaN are 2.3 eV for holes and 0.1 for electrons, against a measured 1.2 and 2.8 (Supardan and colleagues, 2019)."], "percent_of_stacks_with_a_gap": 100.0, "channel_gap_ev": 3.154, "values": {"electron_barrier_ev": 1.404, "hole_barrier_ev": 1.069, "insulator_gap_ev": 5.627, "density_g_cm3": 6.456, "optical_permittivity": 3.854}, "standard_errors_of_sampling": {"electron_barrier_ev": 0.16, "hole_barrier_ev": 0.134, "insulator_gap_ev": 0.099, "density_g_cm3": 0.05, "optical_permittivity": 0.029}, "partly_crystallised_but_counted_with_the_rest": {"stacks": "3 of 10", "cells_of_the_glass": "1 of 6"}, "definitions": "The barrier for holes is the channel's valence edge less the insulator's, and that for electrons is the insulator's conduction edge less the channel's. By our own rule, the glass's valence edge passes over one filled level for every 20 anions, which in oxides usually puts it 0.2 to 0.7 eV under the highest, and with nitrogen can put it further. Its conduction edge passes over up to as many empty levels that are spread over fewer than ten atoms.", "run_times": ["r²SCAN and HSE06 on the channel's crystal in our DFT code (4 atoms): 11 s on 16 vCPUs (Intel Xeon).", "melt, quench and vibrations of the glass with PET-MAD, 6 runs (95 atoms): 1,433 to 2,100 s each on 4 vCPUs (AMD EPYC).", "r²SCAN relaxation of the glass in our DFT code, 6 runs (95 atoms): 122 to 414 s each on 16 vCPUs (AMD EPYC, Intel Xeon).", "levels of the glass in our DFT code, once with HSE06 and twice with dielectric-dependent PBE0, 6 runs (95 atoms): 198 to 350 s each on 16 vCPUs (AMD EPYC, Intel Xeon).", "melt and quench of the insulator on the channel with PET-MAD, 10 runs (277 atoms): 621 to 1,674 s each on 16 vCPUs (AMD EPYC, Intel Xeon).", "r²SCAN relaxation of the stack in our DFT code, 10 runs (367 atoms): 305 to 1,172 s each on 16 vCPUs (AMD EPYC, Intel Xeon)."]}